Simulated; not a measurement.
{"formula": "AuSn2Sb2", "space_group": "Pbam", "property": "Mössbauer parameters", "of": {"nucleus": "121Sb"}, "method": {"name": "r²SCAN+rVV10", "program": "dft", "known_error": "In our tests its isomer shifts missed 16 measured ones by 0.5 mm/s on average, and its quadrupole couplings missed 83 measured ones of various elements, three of them Sb's, by 10% in the median."}, "notes": ["The parameters are for atoms at rest. Velocities are for the γ ray of 37.13 keV. The coupling is eQVzz, for the ground level's tabulated quadrupole moment Q of −543 mb (Stone, IAEA, INDC(NDS)-0833, 2021).", "The isomer shift is against InSb, from the density at the nucleus by a straight line that is fitted to the measured shifts of 16 sites. In our tests that line put InSb itself at +0.47 mm/s, and not at zero. How well it ranks similar crystals hasn't been tested.", "Spin–orbit coupling is left out, which can move the gradients at and beside Au, Sn and Sb. In our tests it moved some heavy elements' by next to nothing, and Bi's in Bi₂Se₃ by over half."], "structure": {"cell": {"a": 5.904, "b": 11.233, "c": 3.922}, "sites": [["Au", "2a", 0, 0, 0], ["Sn", "4g", 0.1626, 0.3296, 0], ["Sb", "4h", 0.2374, 0.6231, 0.5]], "relaxed_in": "r²SCAN+rVV10", "starting_structure": "a calculated one from the Alexandria database"}, "values": {"sites": {"Sb": {"isomer_shift_mm_per_s": -2.24, "quadrupole_coupling_mm_per_s": 3.08, "Vzz_1e21_V_per_m2": -7.03, "asymmetry": 0.17, "Vzz_axis": "at 85° to its shortest bond (to Au)"}}}, "ground_state": {"method": "r²SCAN+rVV10", "program": "dft", "energy_above_hull_meV_per_atom": 134, "magnetic_order": "none"}, "notes_on_the_results": {"notes": ["By Löwdin's projections, Sb's valence shell holds 1.77 s and 3.30 p electrons, of which the p orbital along the axis of Vzz holds 1.12 electrons, and the two across it 1.09 each on average. These counts move charge from anions to cations, so they compare only between sites with like neighbours, and to about 0.03 electron. In our tests an imbalance of under 0.2 electron followed the gradient poorly. In a few test crystals an s electron was worth about −19 mm/s of shift, and a p electron +1."]}, "run_times": {"this_property": ["r²SCAN+rVV10 single point with electric field gradients, 2 runs (10 atoms): 11 s (704 k-points) and 24 s (1,500 k-points) on 16 vCPUs (AMD EPYC).", "r²SCAN+rVV10 single point (10 atoms, 324 k-points): 14 s on 16 vCPUs (AMD EPYC).", "Together these used 13 vCPU-minutes."]}}